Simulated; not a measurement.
{"formula": "Na3RhF7", "space_group": "Cm", "property": "refractive index and optical absorption", "method": {"name": "r²SCAN by independent particles, moved to HSE06's gap, without excitons, local fields, phonons or spin–orbit coupling", "program": "dft", "known_error": "We have no test on magnets, and in our tests on 54 other crystals with direct gaps over 1.2 eV, it missed the refractive index measured below the gap by 3% on average."}, "notes": ["The onsets share the error of HSE06's gap. In our one test on a magnet of a 4d or 5d metal HSE06's gap was about 2 eV wider than the measured one, and in 44 magnetic insulators of 3d metals it missed by 0.7 eV on average.", "Coordinates of k are in the reciprocal axes of the conventional cell.", "The remaining notes are on the crystal's structure and ground state.", "r²SCAN can choose the wrong magnetic order, or give one to a crystal that really has none."], "caution": "Some of these results are doubtful; see the notes after them.", "values": {"refractive_index_at_long_wavelengths": 1.6, "electronic_permittivity": 2.56, "refractive_index_at_589_nm": 1.93, "refractive_index_at_589_nm_by_polarisation": {"at 25° from c": 1.59, "along b": 1.73, "at 54° from a": 2.37}, "birefringence_at_long_wavelengths": 0.155, "birefringence_at_589_nm": 0.775, "abbe_number": null, "onset_of_direct_absorption_at_1_per_μm_eV": 2.15, "onset_above_band_gap_eV": 0.1, "onset_of_direct_absorption_at_10_per_μm_eV": 2.23, "direct_absorption_at_589_nm_per_μm": 0.18, "efficiency_of_an_ideal_solar_cell_0.5_μm_thick_by_direct_absorption_percent": 10.7}, "structure": {"cell": {"a": 7.701, "b": 7.508, "c": 5.856, "beta": 119.06}, "sites": [["Na", "2a", 0, 0, 0], ["Na", "4b", 0.0062, 0.2703, 0.5447], ["Rh", "2a", 0.5017, 0, 0.042], ["F", "2a", 0.3464, 0, 0.2273], ["F", "2a", 0.6624, 0, 0.8647], ["F", "2a", 0.992, 0, 0.6313], ["F", "4b", 0.149, 0.3112, 0.273], ["F", "4b", 0.3524, 0.1838, 0.804]], "relaxed_in": "r²SCAN", "starting_structure": "a calculated one from the Alexandria database"}, "ground_state": {"method": "r²SCAN", "program": "dft", "energy_above_hull_meV_per_atom": 56, "magnetic_order": "ferromagnetic", "kind_of_order_is_decided_in_this_method": false}, "notes_on_the_results": {"notes": ["Every transition is moved up by 1.50 eV, which makes the least direct gap 2.07 eV, as in HSE06. That is also its band gap, to within 0.02 eV.", "The transition across r²SCAN's least direct gap, at the zone-boundary point k = (0, 1, 0), is forbidden or nearly so: its Kane energy 2|p|²/m is under 0.01 eV. No transition at that point up to 3.0 eV higher has a mean Kane energy of 1 eV.", "The polarisations' onsets lie close together: their spread, from where one reaches 1 per μm to where all do, is 0.04 eV.", "Up to 9 eV, the mean ε₂, smoothed by 0.1 eV, has 7 peaks, of which the lowest in energy and the most prominent are 2.1 at 2.3 eV, 1.5 at 5.0 eV, 3.3 at 7.5 eV and 5.0 at 8.7 eV.", "Light of 589 nm lies above the direct gap, so the index there is the real part of a complex one, which we haven't tested and which can change fast with the wavelength. The mean index doesn't rise from 656 nm to 486, where it is 1.74 and 1.38, so it has no Abbe number.", "Sunlight (AM1.5G) offers 13.4 mA/cm² above the band gap of 2.05 eV, of which a film 500 nm thick on a mirror, with no reflection at its front, absorbs 6.7. With only the radiative loss of a perfect absorber with that gap, a film's efficiency would be 10.7%. That is as uncertain as the absorption near the edge.", "The shift exceeds the gap that it corrects, so the strength of the absorption near the edge is uncertain. Where that absorption is strong, the index is uncertain too, even at long wavelengths. In a magnet one shift for all transitions is crude, and those within an ion's own shell, which colour many such crystals, are missing.", "The remaining notes are on the crystal's structure and ground state.", "The magnetic order is undecided, since the lowest states are too close to rank with confidence.", "The gap depends on the order: in r²SCAN and on the same k-points, another state, with opposed spins and no net moment, has a gap that is 0.06 eV wider.", "Without a U, the gap in r²SCAN of a compound with moments on an open d shell can be several times too narrow.", "The ground state leaves out spin–orbit coupling, which is strong on Rh, and can change or remove the moments, and with them the order and any gap."]}, "run_times": {"this_property": ["HSE06 single point with band energies (11 atoms, 48 k-points, bands at 3 k-points, spin-polarised): 22 s on 16 vCPUs (AMD EPYC).", "r²SCAN single point with independent-particle optics (11 atoms, 288 k-points, 144-point k-mesh for the optics, 85 bands, k·p interpolation between the k-points, spin-polarised): 23 s on 16 vCPUs (AMD EPYC).", "r²SCAN single point with independent-particle optics (11 atoms, 288 k-points, 1 k-point for the optics, 20 empty bands, spin-polarised): 32 s on 16 vCPUs (Intel Xeon).", "Together these used 21 vCPU-minutes."]}}